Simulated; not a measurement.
{"formula": "CaLa2Rh4Ga3", "space_group": "P-4m2", "property": "Bader charges", "method": {"name": "r²SCAN, with Bader's analysis of the density", "program": "our DFT code", "known_error": "In our tests on over 100 crystals, our DFT code's and VASP's mean charges of an element differed by 0.01 e in the median, and by about 0.3 e at most, in perchlorates, where our DFT code's match a calculation with all the electrons."}, "notes": ["Sites are numbered by element in the order of the structure's list, and are given only where an element's atoms differ by 0.05 e or more.", "A Bader charge is not an oxidation state: in a salt it's usually smaller, and in an alloy it also counts how the atoms share the space.", "Our own script averages the atoms' charges, and gives any maximum of the density on a bond between two like atoms of a non-metal or metalloid to those atoms.", "Electrons between the atoms, as in an electride, count as an atom's unless the density has a maximum there."], "structure": {"cell": {"a": 4.309, "c": 10.765}, "sites": [["Ca", "1a", 0, 0, 0], ["La", "2g", 0, 0.5, 0.2732], ["Rh", "1c", 0.5, 0.5, 0.5], ["Rh", "1d", 0, 0, 0.5], ["Rh", "2g", 0, 0.5, 0.8459], ["Ga", "1b", 0.5, 0.5, 0], ["Ga", "2g", 0, 0.5, 0.6134]], "relaxed_in": "r²SCAN", "starting_structure": "a calculated one from the Alexandria database"}, "values": {"mean_charges_e": {"Ca": 1.22, "La": 1.57, "Rh": -1.11, "Ga": 0.02}, "charges_of_unlike_sites_e": {"Rh1": -0.84, "Rh2": -0.85, "Rh3": -1.37, "Ga1": -0.25, "Ga2": 0.16}, "mean_basin_volumes_Å3": {"Ca": 12.6, "La": 22.2, "Rh": 23.2, "Ga": 16.7}}, "ground_state": {"method": "r²SCAN", "program": "our DFT code", "energy_above_hull_meV_per_atom": 60, "magnetic_order": "none"}, "run_times": {"this_property": ["Our DFT code, r²SCAN single point with Bader charges (10 atoms, 432 k-points): 50 s on 4 vCPUs (AMD EPYC)."]}}